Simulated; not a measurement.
{"material": "amorphous Y₀.₇Al₀.₃O₁.₀₉N₀.₂₇ on GaSb", "family": "amorphous insulators on silicon, germanium and other cubic channels", "design": {"channel": "GaSb", "host": "Y", "guest": "Al", "share": 0.3, "nitrogen": 0.2}, "what": "one periodic stack of amorphous Y₀.₇Al₀.₃O₁.₀₉N₀.₂₇ and GaSb(001), with two interfaces", "formula": "Al21Ga48Y48N21O84Sb40", "method": "A stack is periodic, with two abrupt interfaces on GaSb(001), and has no native oxide, interlayer, hydrogen or fixed charge. Both of the channel's faces end in Ga. The insulator has just enough extra anions to take the electrons of the faces' cut bonds. The insulator was melted and quenched between the faces by the learned potential PET-MAD, with every mass set to 25 u, under restraints that keep the channel whole, its back bonds free of anions, the anions apart and the film unpolarised. Then r²SCAN relaxed it for up to about eight steps at one k-point, with the channel's inner planes held, and lined up the two sides by the potentials at their atoms. The insulator's edges are medians over 6 cells of the glass alone, which PET-MAD quenched and r²SCAN relaxed. They are from PBE0 with 1/ε∞ of exact exchange, in one snapshot of PET-MAD's zero-point and 300 K vibrations. The channel's edges are HSE06's at r²SCAN's lattice, with the valence edge raised as spin–orbit coupling raises r²SCAN's. The code is our DFT code, but for the channel's lattice and spin–orbit shift and the glass's ε∞, which are VASP's.", "check_against_measurements": {"summary": "This method failed its check, against internal photoemission from one group on 12 channels and photoemission from seven groups on silicon. Between channels, a change in the insulator's conduction edge over the channel's valence edge was 0.68 eV off (root mean square), where 0.5 was allowed and predicting no change gives 0.70. A change of insulator was 0.69 eV off for electrons, against 0.64, and 0.87 for holes, against 0.92. Without silica, both were about twice as far off as predicting no change. Against internal photoemission, the conduction edges of insulators other than silica lay 0.5 eV too low on silicon, on average, and 0.5 eV too high on germanium. Barriers for holes were 0.7 eV too high on average, and Al₂O₃'s and HfO₂'s on silicon 0.9 to 2.3 eV too high. Nine of the alloy channels weren't compared, SiGe among them. The channel's gap, which the barrier for electrons subtracts, is unchecked, as are the density, the permittivity and the bonds.", "properties": {}}, "caveats": ["The potential feels no long-range field, and it sets where the ions near the interface end up, and so the interface's dipole. Melting eight pairs again in r²SCAN moved their mean barriers by up to 0.7 eV, and the standard errors leave that out.", "A stack has a gap if r²SCAN gives it over 0.3 eV at its one k-point. The others are averaged in, and the mean is unsound if they are the majority.", "By our own rule, a cell is partly crystallised if its cations' strongest Bragg peak is over half a perfect crystal's. Glassy ones have 0.15 to 0.4 of it, and some lie between.", "The hybrid's gaps of these glasses can miss those of real films by about 2 eV either way. Silica's is 9.9 eV against a measured 8.9 (Afanas'ev and Stesmans, 2000)."], "this_stack": {"electron_barrier_ev": 1.788, "hole_barrier_ev": 2.159, "r2scan_gap_at_one_k_point_ev": 0.991}, "mean_of_all_stacks": {"electron_barrier_ev": 1.93, "hole_barrier_ev": 2.015, "percent_with_a_gap": 100.0}, "partly_crystallised": false, "strongest_bragg_peak_of_the_cations": 0.148, "mean_atom_of_the_channel_faces": {"bonds_to_insulator_anions": 1.812, "bonds_to_insulator_cations": 0.125, "bonds_along_the_face": 0.0, "share_with_under_four_bonds": 0.25}, "largest_force_left_ev_angstrom": 0.138, "quench_ps": 13.8, "structure_from_learned_potential": {"lattice_angstrom": [[12.272, 0.0, 0.0], [0.0, 12.272, 0.0], [0.0, 0.0, 34.312]], "sites_fractional": [["Ga", 0.051, 0.0243, 0.4536], ["Ga", 0.2377, 0.2381, 0.4391], ["Ga", 0.9728, 0.4687, 0.4546], ["Ga", 0.3112, 0.8181, 0.4441], ["Ga", 0.5197, 0.0205, 0.4388], ["Ga", 0.7037, 0.1999, 0.449], ["Ga", 0.5303, 0.5173, 0.4521], ["Ga", 0.7222, 0.7325, 0.4459], ["Sb", 0.1131, 0.3785, 0.4026], ["Sb", 0.379, 0.1312, 0.3971], ["Sb", 0.1388, 0.8848, 0.4034], ["Sb", 0.387, 0.6338, 0.4068], ["Sb", 0.6245, 0.3683, 0.4056], ["Sb", 0.8819, 0.1208, 0.4094], ["Sb", 0.6282, 0.8735, 0.3981], ["Sb", 0.8777, 0.6216, 0.4085], ["Ga", 0.992, 0.2456, 0.3587], ["Ga", 0.2525, 0.0029, 0.3554], ["Ga", 0.0036, 0.7498, 0.3604], ["Ga", 0.2526, 0.5066, 0.3604], ["Ga", 0.5047, 0.2584, 0.3561], ["Ga", 0.7602, 0.004, 0.359], ["Ga", 0.5003, 0.7489, 0.3563], ["Ga", 0.7508, 0.4978, 0.3601], ["Sb", 0.125, 0.125, 0.313], ["Sb", 0.375, 0.375, 0.313], ["Sb", 0.125, 0.625, 0.313], ["Sb", 0.375, 0.875, 0.313], ["Sb", 0.625, 0.125, 0.313], ["Sb", 0.875, 0.375, 0.313], ["Sb", 0.625, 0.625, 0.313], ["Sb", 0.875, 0.875, 0.313], ["Ga", 0.0, 0.0, 0.2682], ["Ga", 0.25, 0.25, 0.2682], ["Ga", 0.0, 0.5, 0.2682], ["Ga", 0.25, 0.75, 0.2682], ["Ga", 0.5, 0.0, 0.2682], ["Ga", 0.75, 0.25, 0.2682], ["Ga", 0.5, 0.5, 0.2682], ["Ga", 0.75, 0.75, 0.2682], ["Sb", 0.125, 0.375, 0.2235], ["Sb", 0.375, 0.125, 0.2235], ["Sb", 0.125, 0.875, 0.2235], ["Sb", 0.375, 0.625, 0.2235], ["Sb", 0.625, 0.375, 0.2235], ["Sb", 0.875, 0.125, 0.2235], ["Sb", 0.625, 0.875, 0.2235], ["Sb", 0.875, 0.625, 0.2235], ["Ga", 0.0, 0.25, 0.1788], ["Ga", 0.25, 0.0, 0.1788], ["Ga", 0.0, 0.75, 0.1788], ["Ga", 0.25, 0.5, 0.1788], ["Ga", 0.5, 0.25, 0.1788], ["Ga", 0.75, 0.0, 0.1788], ["Ga", 0.5, 0.75, 0.1788], ["Ga", 0.75, 0.5, 0.1788], ["Sb", 0.125, 0.125, 0.1341], ["Sb", 0.375, 0.375, 0.1341], ["Sb", 0.125, 0.625, 0.1341], ["Sb", 0.375, 0.875, 0.1341], ["Sb", 0.625, 0.125, 0.1341], ["Sb", 0.875, 0.375, 0.1341], ["Sb", 0.625, 0.625, 0.1341], ["Sb", 0.875, 0.875, 0.1341], ["Ga", 0.0003, 0.9989, 0.0905], ["Ga", 0.2417, 0.2568, 0.0892], ["Ga", 0.9998, 0.4977, 0.0891], ["Ga", 0.2526, 0.7461, 0.0882], ["Ga", 0.502, 0.9973, 0.0872], ["Ga", 0.746, 0.2546, 0.089], ["Ga", 0.503, 0.4966, 0.0872], ["Ga", 0.7354, 0.7665, 0.0893], ["Sb", 0.1098, 0.3682, 0.0416], ["Sb", 0.3621, 0.1239, 0.0471], ["Sb", 0.1196, 0.8684, 0.0447], ["Sb", 0.3721, 0.6159, 0.0412], ["Sb", 0.61, 0.3585, 0.0378], ["Sb", 0.889, 0.1397, 0.0482], ["Sb", 0.6142, 0.8745, 0.0363], ["Sb", 0.8621, 0.6293, 0.0497], ["Ga", 0.0242, 0.2097, 0.9902], ["Ga", 0.2139, 0.0232, 0.0022], ["Ga", 0.9697, 0.7625, 0.0044], ["Ga", 0.2609, 0.4635, 0.9998], ["Ga", 0.4304, 0.2625, 0.9935], ["Ga", 0.7403, 0.0419, 0.0096], ["Ga", 0.4765, 0.6975, 0.9799], ["Ga", 0.7117, 0.5299, 0.0076], ["N", 0.7502, 0.0795, 0.9583], ["Y", 0.0275, 0.5645, 0.7677], ["Y", 0.6849, 0.6569, 0.5294], ["O", 0.1257, 0.2049, 0.8926], ["Al", 0.3184, 0.4288, 0.926], ["O", 0.1737, 0.6419, 0.7956], ["Y", 0.522, 0.8745, 0.7113], ["Y", 0.3129, 0.3436, 0.6406], ["Y", 0.6805, 0.1705, 0.5396], ["O", 0.8653, 0.6396, 0.8534], ["O", 0.2566, 0.6694, 0.712], ["Y", 0.6969, 0.6822, 0.6408], ["Y", 0.8729, 0.4719, 0.6835], ["Al", 0.7651, 0.0339, 0.7262], ["O", 0.8429, 0.32, 0.8208], ["N", 0.3701, 0.4317, 0.5882], ["Y", 0.2499, 0.8454, 0.687], ["Y", 0.7508, 0.1694, 0.842], ["N", 0.1811, 0.7799, 0.9137], ["Y", 0.9587, 0.9859, 0.663], ["O", 0.0754, 0.2402, 0.802], ["N", 0.6342, 0.5172, 0.8866], ["Y", 0.463, 0.7749, 0.6031], ["Y", 0.1658, 0.7784, 0.8454], ["Y", 0.7727, 0.4861, 0.847], ["O", 0.6442, 0.2612, 0.6671], ["Y", 0.4159, 0.595, 0.6766], ["O", 0.7442, 0.2817, 0.4928], ["Al", 0.8761, 0.7364, 0.8163], ["Al", 0.5903, 0.3749, 0.6942], ["Y", 0.2111, 0.2177, 0.7611], ["Al", 0.3178, 0.9619, 0.7836], ["O", 0.66, 0.4884, 0.7946], ["Y", 0.1612, 0.7969, 0.5426], ["Al", 0.7725, 0.2032, 0.6807], ["O", 0.5969, 0.1034, 0.6072], ["Y", 0.078, 0.9192, 0.93], ["O", 0.4776, 0.0396, 0.5453], ["O", 0.6359, 0.213, 0.7995], ["Y", 0.0537, 0.3731, 0.9014], ["O", 0.641, 0.6137, 0.4666], ["O", 0.8609, 0.846, 0.6442], ["O", 0.891, 0.2827, 0.6698], ["Y", 0.7331, 0.9662, 0.6142], ["Y", 0.6074, 0.9177, 0.5146], ["O", 0.1245, 0.6778, 0.641], ["O", 0.9125, 0.9466, 0.8928], ["O", 0.0486, 0.5466, 0.7063], ["O", 0.289, 0.9815, 0.6456], ["Al", 0.1919, 0.633, 0.9179], ["O", 0.7137, 0.7219, 0.9215], ["O", 0.4758, 0.5669, 0.7362], ["O", 0.0887, 0.9102, 0.7029], ["O", 0.994, 0.8216, 0.8238], ["O", 0.9422, 0.4554, 0.59], ["O", 0.8772, 0.6765, 0.7692], ["N", 0.9542, 0.4244, 0.5056], ["O", 0.3127, 0.8501, 0.819], ["Al", 0.1615, 0.5981, 0.6817], ["Y", 0.2698, 0.157, 0.9302], ["Al", 0.3623, 0.0888, 0.6668], ["O", 0.4459, 0.4523, 0.9076], ["Al", 0.9374, 0.253, 0.7235], ["O", 0.023, 0.8678, 0.5814], ["Al", 0.6654, 0.5863, 0.932], ["O", 0.7443, 0.9983, 0.5486], ["N", 0.3044, 0.7038, 0.5695], ["N", 0.4598, 0.7436, 0.929], ["O", 0.1496, 0.4228, 0.5521], ["O", 0.2583, 0.5107, 0.6582], ["O", 0.5973, 0.5987, 0.9781], ["Y", 0.3902, 0.355, 0.5311], ["Y", 0.031, 0.0024, 0.753], ["O", 0.6207, 0.8381, 0.6246], ["N", 0.94, 0.7896, 0.9539], ["Y", 0.6146, 0.8872, 0.8146], ["Al", 0.9057, 0.9277, 0.8427], ["Y", 0.3986, 0.6712, 0.5169], ["Y", 0.9066, 0.6268, 0.9178], ["Y", 0.9647, 0.2377, 0.6066], ["O", 0.6182, 0.0455, 0.8513], ["N", 0.8804, 0.9451, 0.7262], ["O", 0.4826, 0.3376, 0.8428], ["O", 0.7357, 0.4771, 0.6311], ["O", 0.9304, 0.0531, 0.8206], ["Y", 0.5418, 0.1363, 0.7492], ["O", 0.0182, 0.9543, 0.498], ["N", 0.3504, 0.8841, 0.7396], ["O", 0.5532, 0.771, 0.8578], ["O", 0.0652, 0.5603, 0.9142], ["N", 0.6148, 0.0922, 0.4744], ["O", 0.275, 0.1864, 0.6921], ["Y", 0.7352, 0.3403, 0.7655], ["O", 0.2891, 0.1883, 0.5468], ["O", 0.4642, 0.5008, 0.5007], ["Y", 0.4775, 0.1577, 0.8429], ["O", 0.6226, 0.9231, 0.9191], ["O", 0.7788, 0.5163, 0.9561], ["Y", 0.1373, 0.2671, 0.5202], ["O", 0.9611, 0.2977, 0.9521], ["Al", 0.4742, 0.1432, 0.5817], ["O", 0.2775, 0.3173, 0.482], ["O", 0.8018, 0.6536, 0.584], ["O", 0.3786, 0.0721, 0.8855], ["O", 0.5453, 0.7717, 0.77], ["N", 0.5331, 0.6155, 0.6236], ["O", 0.8866, 0.0734, 0.6099], ["O", 0.7028, 0.4563, 0.7116], ["O", 0.7883, 0.8512, 0.825], ["N", 0.3153, 0.3408, 0.9699], ["Y", 0.4668, 0.4228, 0.7859], ["Y", 0.5968, 0.0993, 0.9244], ["O", 0.296, 0.3631, 0.783], ["O", 0.6452, 0.9884, 0.7529], ["O", 0.6836, 0.7374, 0.7045], ["O", 0.4808, 0.4129, 0.6645], ["O", 0.8293, 0.2625, 0.5616], ["O", 0.4166, 0.9244, 0.4668], ["N", 0.8004, 0.1856, 0.7335], ["Y", 0.2316, 0.487, 0.8299], ["Y", 0.5516, 0.4484, 0.6056], ["Y", 0.3364, 0.8908, 0.9053], ["Y", 0.7931, 0.3351, 0.9371], ["Y", 0.8569, 0.7733, 0.7099], ["O", 0.2289, 0.3994, 0.8875], ["O", 0.3781, 0.1663, 0.6206], ["Y", 0.2107, 0.076, 0.5947], ["O", 0.0852, 0.0954, 0.6405], ["O", 0.2619, 0.5459, 0.9514], ["Y", 0.0977, 0.1023, 0.8446], ["O", 0.1945, 0.0459, 0.7873], ["O", 0.4007, 0.5691, 0.8139], ["N", 0.4921, 0.0672, 0.69], ["N", 0.1146, 0.1015, 0.9712], ["Al", 0.1344, 0.1889, 0.6749], ["O", 0.161, 0.1295, 0.4701], ["O", 0.7381, 0.4706, 0.5458], ["Y", 0.7929, 0.9025, 0.9364], ["O", 0.0574, 0.1508, 0.5599], ["O", 0.1363, 0.2969, 0.6403], ["O", 0.1552, 0.9565, 0.8729], ["O", 0.0628, 0.6307, 0.5584], ["Y", 0.6346, 0.6231, 0.7516], ["N", 0.0605, 0.1706, 0.7209], ["Al", 0.0248, 0.4932, 0.5485], ["O", 0.4209, 0.7775, 0.6691], ["Y", 0.3504, 0.7083, 0.7699], ["Al", 0.5587, 0.3825, 0.885], ["O", 0.4136, 0.0789, 0.7893], ["O", 0.5473, 0.3173, 0.7385], ["O", 0.4585, 0.1732, 0.952], ["O", 0.2742, 0.977, 0.9531], ["O", 0.529, 0.2632, 0.5585], ["Al", 0.8086, 0.5072, 0.5892], ["N", 0.9273, 0.3868, 0.7492], ["N", 0.541, 0.7611, 0.5396], ["N", 0.7316, 0.0606, 0.6724], ["Y", 0.4552, 0.6141, 0.8733], ["Y", 0.9436, 0.0019, 0.5514], ["Al", 0.5888, 0.7918, 0.9071], ["O", 0.2619, 0.7644, 0.4904], ["O", 0.8727, 0.6385, 0.6656], ["Y", 0.328, 0.044, 0.5085], ["Al", 0.5966, 0.1196, 0.6583], ["N", 0.6612, 0.2641, 0.8932], ["O", 0.2676, 0.6205, 0.8729], ["O", 0.738, 0.7966, 0.4944], ["Y", 0.9668, 0.7175, 0.6116], ["O", 0.2389, 0.9578, 0.5496], ["Y", 0.2247, 0.5596, 0.5932], ["Al", 0.822, 0.3647, 0.5242], ["O", 0.0464, 0.454, 0.8202], ["O", 0.8806, 0.4292, 0.8946], ["Al", 0.9753, 0.3425, 0.799]]}, "structure_after_r2scan": {"lattice_angstrom": [[12.272, 0.0, 0.0], [0.0, 12.272, 0.0], [0.0, 0.0, 34.312]], "sites_fractional": [["Ga", 0.052, 0.0281, 0.4519], ["Ga", 0.2417, 0.2379, 0.4399], ["Ga", 0.9755, 0.4669, 0.455], ["Ga", 0.3142, 0.8137, 0.4446], ["Ga", 0.5217, 0.0172, 0.4392], ["Ga", 0.7048, 0.1957, 0.4495], ["Ga", 0.5347, 0.5143, 0.4523], ["Ga", 0.7257, 0.7291, 0.4457], ["Sb", 0.1161, 0.3765, 0.4028], ["Sb", 0.3824, 0.1311, 0.3976], ["Sb", 0.1425, 0.8847, 0.4037], ["Sb", 0.3909, 0.6329, 0.4069], ["Sb", 0.6264, 0.3651, 0.4059], ["Sb", 0.8833, 0.1222, 0.4091], ["Sb", 0.631, 0.8715, 0.3983], ["Sb", 0.8811, 0.6209, 0.4082], ["Ga", 0.9925, 0.2467, 0.3584], ["Ga", 0.2541, 0.004, 0.3556], ["Ga", 0.0061, 0.7511, 0.3606], ["Ga", 0.2539, 0.5076, 0.3608], ["Ga", 0.5056, 0.2591, 0.3557], ["Ga", 0.7616, 0.0044, 0.3589], ["Ga", 0.5014, 0.7497, 0.3561], ["Ga", 0.752, 0.4974, 0.3604], ["Sb", 0.125, 0.125, 0.313], ["Sb", 0.375, 0.375, 0.313], ["Sb", 0.125, 0.625, 0.313], ["Sb", 0.375, 0.875, 0.313], ["Sb", 0.625, 0.125, 0.313], ["Sb", 0.875, 0.375, 0.313], ["Sb", 0.625, 0.625, 0.313], ["Sb", 0.875, 0.875, 0.313], ["Ga", 0.0, 0.0, 0.2682], ["Ga", 0.25, 0.25, 0.2682], ["Ga", 0.0, 0.5, 0.2682], ["Ga", 0.25, 0.75, 0.2682], ["Ga", 0.5, 0.0, 0.2682], ["Ga", 0.75, 0.25, 0.2682], ["Ga", 0.5, 0.5, 0.2682], ["Ga", 0.75, 0.75, 0.2682], ["Sb", 0.125, 0.375, 0.2235], ["Sb", 0.375, 0.125, 0.2235], ["Sb", 0.125, 0.875, 0.2235], ["Sb", 0.375, 0.625, 0.2235], ["Sb", 0.625, 0.375, 0.2235], ["Sb", 0.875, 0.125, 0.2235], ["Sb", 0.625, 0.875, 0.2235], ["Sb", 0.875, 0.625, 0.2235], ["Ga", 0.0, 0.25, 0.1788], ["Ga", 0.25, 0.0, 0.1788], ["Ga", 0.0, 0.75, 0.1788], ["Ga", 0.25, 0.5, 0.1788], ["Ga", 0.5, 0.25, 0.1788], ["Ga", 0.75, 0.0, 0.1788], ["Ga", 0.5, 0.75, 0.1788], ["Ga", 0.75, 0.5, 0.1788], ["Sb", 0.125, 0.125, 0.1341], ["Sb", 0.375, 0.375, 0.1341], ["Sb", 0.125, 0.625, 0.1341], ["Sb", 0.375, 0.875, 0.1341], ["Sb", 0.625, 0.125, 0.1341], ["Sb", 0.875, 0.375, 0.1341], ["Sb", 0.625, 0.625, 0.1341], ["Sb", 0.875, 0.875, 0.1341], ["Ga", 0.001, 0.9984, 0.0905], ["Ga", 0.242, 0.2559, 0.089], ["Ga", 0.0015, 0.4951, 0.0893], ["Ga", 0.2541, 0.7444, 0.0886], ["Ga", 0.5012, 0.9969, 0.0871], ["Ga", 0.7462, 0.2549, 0.0887], ["Ga", 0.5026, 0.497, 0.0872], ["Ga", 0.7368, 0.7644, 0.0893], ["Sb", 0.1079, 0.3647, 0.0407], ["Sb", 0.3611, 0.1215, 0.047], ["Sb", 0.1222, 0.8677, 0.0454], ["Sb", 0.3719, 0.6147, 0.0412], ["Sb", 0.6094, 0.3583, 0.0377], ["Sb", 0.8884, 0.1382, 0.0481], ["Sb", 0.6123, 0.8691, 0.0365], ["Sb", 0.8628, 0.6252, 0.0506], ["Ga", 0.0201, 0.2058, 0.9887], ["Ga", 0.2136, 0.0208, 0.0021], ["Ga", 0.975, 0.7547, 0.0062], ["Ga", 0.2621, 0.461, 0.0005], ["Ga", 0.4321, 0.2585, 0.9935], ["Ga", 0.7386, 0.0359, 0.011], ["Ga", 0.4805, 0.6977, 0.9809], ["Ga", 0.7126, 0.5292, 0.0081], ["N", 0.7511, 0.0689, 0.9598], ["Y", 0.0321, 0.5555, 0.7673], ["Y", 0.6896, 0.6499, 0.5291], ["O", 0.1266, 0.203, 0.8919], ["Al", 0.3221, 0.4267, 0.9269], ["O", 0.1745, 0.6367, 0.7963], ["Y", 0.5208, 0.8676, 0.7115], ["Y", 0.3171, 0.3321, 0.6399], ["Y", 0.6859, 0.1632, 0.5398], ["O", 0.8764, 0.6417, 0.8525], ["O", 0.2586, 0.6576, 0.7124], ["Y", 0.701, 0.6739, 0.6416], ["Y", 0.8752, 0.4624, 0.6835], ["Al", 0.7669, 0.0269, 0.7281], ["O", 0.8435, 0.3189, 0.8217], ["N", 0.3738, 0.4206, 0.5877], ["Y", 0.2497, 0.833, 0.686], ["Y", 0.7531, 0.166, 0.8424], ["N", 0.1806, 0.7757, 0.9133], ["Y", 0.9537, 0.9831, 0.6648], ["O", 0.0736, 0.2314, 0.8014], ["N", 0.641, 0.5115, 0.8874], ["Y", 0.4678, 0.7654, 0.6035], ["Y", 0.1651, 0.7762, 0.8456], ["Y", 0.7785, 0.4891, 0.8459], ["O", 0.6466, 0.2505, 0.6681], ["Y", 0.4167, 0.5849, 0.6766], ["O", 0.7433, 0.2782, 0.4929], ["Al", 0.8835, 0.7377, 0.8147], ["Al", 0.5933, 0.3661, 0.694], ["Y", 0.2102, 0.2078, 0.7614], ["Al", 0.3189, 0.9558, 0.7845], ["O", 0.6635, 0.4857, 0.7945], ["Y", 0.1664, 0.7847, 0.5447], ["Al", 0.7756, 0.1946, 0.6816], ["O", 0.601, 0.0927, 0.608], ["Y", 0.0767, 0.9133, 0.931], ["O", 0.4777, 0.028, 0.5462], ["O", 0.6358, 0.2088, 0.7997], ["Y", 0.0553, 0.3715, 0.9012], ["O", 0.6465, 0.609, 0.466], ["O", 0.8647, 0.8389, 0.645], ["O", 0.8945, 0.2726, 0.6702], ["Y", 0.7366, 0.957, 0.6143], ["Y", 0.6127, 0.91, 0.5147], ["O", 0.13, 0.6723, 0.6416], ["O", 0.9126, 0.9292, 0.8943], ["O", 0.0506, 0.5376, 0.7059], ["O", 0.2923, 0.9719, 0.6466], ["Al", 0.1949, 0.6291, 0.9183], ["O", 0.7133, 0.7195, 0.9215], ["O", 0.476, 0.5611, 0.7364], ["O", 0.0831, 0.8869, 0.7026], ["O", 0.9963, 0.8324, 0.8205], ["O", 0.9424, 0.4476, 0.5914], ["O", 0.8867, 0.6713, 0.7689], ["N", 0.9527, 0.424, 0.5058], ["O", 0.3134, 0.8454, 0.8201], ["Al", 0.1639, 0.5884, 0.6815], ["Y", 0.2702, 0.1537, 0.9298], ["Al", 0.366, 0.0788, 0.6675], ["O", 0.4498, 0.4491, 0.9083], ["Al", 0.9398, 0.2418, 0.7248], ["O", 0.0211, 0.8538, 0.5788], ["Al", 0.6673, 0.5847, 0.9324], ["O", 0.7468, 0.9908, 0.5489], ["N", 0.3104, 0.6924, 0.57], ["N", 0.4609, 0.7387, 0.9292], ["O", 0.1463, 0.409, 0.5545], ["O", 0.2592, 0.499, 0.6579], ["O", 0.5988, 0.5967, 0.9785], ["Y", 0.3989, 0.3452, 0.5307], ["Y", 0.0395, 0.9801, 0.7527], ["O", 0.6241, 0.8298, 0.6257], ["N", 0.941, 0.7847, 0.9564], ["Y", 0.6153, 0.8839, 0.8145], ["Al", 0.9006, 0.9262, 0.844], ["Y", 0.4026, 0.6653, 0.5166], ["Y", 0.9106, 0.6244, 0.9178], ["Y", 0.9677, 0.2315, 0.6064], ["O", 0.6204, 0.0415, 0.8515], ["N", 0.8813, 0.9373, 0.7291], ["O", 0.4857, 0.3354, 0.8432], ["O", 0.7359, 0.4692, 0.6315], ["O", 0.9153, 0.0604, 0.8286], ["Y", 0.5429, 0.1304, 0.7495], ["O", 0.0079, 0.9666, 0.4959], ["N", 0.3464, 0.8775, 0.7397], ["O", 0.5533, 0.7669, 0.8577], ["O", 0.0684, 0.556, 0.9158], ["N", 0.6182, 0.0867, 0.475], ["O", 0.2773, 0.1741, 0.6933], ["Y", 0.7364, 0.3349, 0.7657], ["O", 0.2937, 0.1788, 0.5467], ["O", 0.4705, 0.4956, 0.5011], ["Y", 0.481, 0.1542, 0.8432], ["O", 0.6216, 0.9191, 0.9191], ["O", 0.7819, 0.5181, 0.9572], ["Y", 0.1429, 0.2571, 0.5214], ["O", 0.9582, 0.2941, 0.9507], ["Al", 0.4791, 0.1317, 0.5823], ["O", 0.2805, 0.3153, 0.4833], ["O", 0.8049, 0.6456, 0.5845], ["O", 0.3792, 0.0688, 0.8855], ["O", 0.5446, 0.7667, 0.7699], ["N", 0.5358, 0.6079, 0.6246], ["O", 0.8886, 0.0675, 0.6101], ["O", 0.705, 0.4481, 0.7115], ["O", 0.7888, 0.8458, 0.8248], ["N", 0.3164, 0.3378, 0.9708], ["Y", 0.4674, 0.4165, 0.7857], ["Y", 0.5995, 0.0948, 0.9251], ["O", 0.2969, 0.3541, 0.7839], ["O", 0.6454, 0.9825, 0.7541], ["O", 0.6897, 0.7285, 0.705], ["O", 0.484, 0.4048, 0.6643], ["O", 0.8356, 0.255, 0.5603], ["O", 0.4184, 0.9204, 0.4663], ["N", 0.8007, 0.179, 0.7344], ["Y", 0.2343, 0.4812, 0.8306], ["Y", 0.5551, 0.4425, 0.6054], ["Y", 0.335, 0.8889, 0.9051], ["Y", 0.7917, 0.3405, 0.9355], ["Y", 0.8649, 0.7661, 0.7096], ["O", 0.2313, 0.397, 0.8889], ["O", 0.3829, 0.1559, 0.6212], ["Y", 0.2138, 0.0704, 0.596], ["O", 0.0893, 0.0767, 0.642], ["O", 0.2666, 0.5445, 0.9521], ["Y", 0.0931, 0.0982, 0.8452], ["O", 0.1952, 0.0388, 0.7884], ["O", 0.4008, 0.5621, 0.814], ["N", 0.496, 0.0563, 0.6905], ["N", 0.1149, 0.0998, 0.971], ["Al", 0.1372, 0.1734, 0.6755], ["O", 0.1645, 0.1276, 0.4694], ["O", 0.737, 0.4626, 0.5469], ["Y", 0.7917, 0.8927, 0.938], ["O", 0.0634, 0.143, 0.5617], ["O", 0.1426, 0.2771, 0.6392], ["O", 0.1546, 0.9539, 0.8737], ["O", 0.0681, 0.6194, 0.56], ["Y", 0.6343, 0.6186, 0.7515], ["N", 0.0603, 0.1545, 0.7209], ["Al", 0.0251, 0.4835, 0.5498], ["O", 0.4218, 0.7679, 0.6697], ["Y", 0.35, 0.7005, 0.7699], ["Al", 0.5621, 0.379, 0.8852], ["O", 0.4163, 0.071, 0.7901], ["O", 0.5489, 0.3118, 0.7386], ["O", 0.4594, 0.1676, 0.9525], ["O", 0.2746, 0.9744, 0.9535], ["O", 0.534, 0.251, 0.559], ["Al", 0.8094, 0.4997, 0.5898], ["N", 0.9314, 0.3779, 0.7493], ["N", 0.5458, 0.7531, 0.5398], ["N", 0.7371, 0.0508, 0.6734], ["Y", 0.456, 0.6107, 0.8733], ["Y", 0.9474, 0.9945, 0.5517], ["Al", 0.588, 0.789, 0.9068], ["O", 0.2653, 0.7641, 0.4916], ["O", 0.8761, 0.6291, 0.6654], ["Y", 0.3282, 0.031, 0.5099], ["Al", 0.6015, 0.1084, 0.659], ["N", 0.6614, 0.26, 0.8944], ["O", 0.2704, 0.6162, 0.8733], ["O", 0.7419, 0.7906, 0.4947], ["Y", 0.9706, 0.7082, 0.612], ["O", 0.2352, 0.9498, 0.5513], ["Y", 0.2292, 0.5477, 0.5929], ["Al", 0.8226, 0.3597, 0.524], ["O", 0.0492, 0.446, 0.821], ["O", 0.8836, 0.4341, 0.8944], ["Al", 0.9762, 0.336, 0.7995]]}, "definitions": "The barrier for holes is the channel's valence edge less the insulator's, and that for electrons is the insulator's conduction edge less the channel's. By our own rule, the glass's valence edge passes over one filled level for every 20 anions, which in oxides usually puts it 0.2 to 0.7 eV under the highest, and with nitrogen can put it further. Its conduction edge passes over up to as many empty levels that are spread over fewer than ten atoms.", "run_times": ["r²SCAN and HSE06 on the channel's crystal in our DFT code (8 atoms): 64 s on 16 vCPUs (AMD EPYC).", "melt, quench and vibrations of the glass with PET-MAD, 6 runs (104 atoms): 1,314 to 2,002 s each on 4 vCPUs (AMD EPYC, Intel Xeon).", "r²SCAN relaxation of the glass in our DFT code, 6 runs (104 atoms): 103 to 409 s each on 16 vCPUs (AMD EPYC, Intel Xeon).", "levels of the glass in our DFT code, once with HSE06 and twice with dielectric-dependent PBE0, 6 runs (104 atoms): 169 to 601 s each on 16 vCPUs (AMD EPYC, Intel Xeon).", "melt and quench of the insulator on the channel with PET-MAD, 10 runs (262 atoms): 1,198 to 1,635 s each on 16 vCPUs (AMD EPYC).", "r²SCAN relaxation of the stack in our DFT code, 10 runs (262 atoms): 307 to 799 s each on 16 vCPUs (AMD EPYC, Intel Xeon)."]}